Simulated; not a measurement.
{"formula": "FeNi14Ge", "space_group": "Amm2", "property": "magnetic ground state among collinear orders", "method": {"name": "r²SCAN", "program": "dft", "known_error": "On metals of V to Ni other than oxides and halides in our tests, it told rightly whether a magnet has a net moment or is an antiferromagnet in 82 of 96, made strong magnets' net moments 14% too large on average, and gave moments to 13 of 22 that have no magnetic order. Its competing phases and elements may have used any of our builds. Put on one zero, their energies agreed within 0.13 meV per atom in nine of ten, but about one magnetic run in fifty ended in another state."}, "notes": ["The moments are spins alone, and a site's is that within a sphere whose radius is about 0.4 of its atom's shortest bond.", "A label such as Ni1 counts that element's sites, in the structure's order.", "Moments that are too large can reverse the polarisation's sign, as they do in iron.", "r²SCAN puts the magnetic metals Cr, Fe and Co too low in energy beside many of their compounds, so one that has been made can seem unstable, most of all where that element is among its competing phases.", "In our tests r²SCAN made most magnetic metals' net moments too large, a few by over half. A weak moment can be several times too large, and even a large one may not be real."], "caution": "Some of these results are doubtful; see the notes after them.", "values": {"magnetic_order": "ferromagnetic", "kind_of_order_is_decided_in_this_method": true, "net_moment_μB_per_formula_unit": 11.95, "magnetisation_T": 0.81, "site_moments_μB": {"Fe": 2.96, "Ni1": 0.79, "Ni2": 0.74, "Ni3": 0.67, "Ni4": 0.8, "Ni5": 0.57, "Ni6": 0.8, "Ni7": 0.69}, "spin_polarisation_at_fermi_level_percent": -71, "list_of_orders": [{"order": "parallel spins", "energy_meV_per_magnetic_atom": 0}, {"order": "spins opposed in none of the Fe–Fe pairs at 4.94 Å and half at 8.10 Å", "energy_meV_per_magnetic_atom": 12.0}, {"order": "spins opposed in none of the Fe–Fe pairs at 4.94 Å and all at 8.10 Å", "energy_meV_per_magnetic_atom": 23}, {"order": "parallel spins on Fe with Ni1, Ni2, Ni3, Ni4, Ni6 and Ni7 opposed", "energy_meV_per_magnetic_atom": 43}, {"order": "spins opposed in all of the Fe–Fe pairs at 4.94 Å and none at 8.10 Å", "energy_meV_per_magnetic_atom": 50}]}, "structure": {"cell": {"a": 8.103, "b": 4.987, "c": 8.53}, "sites": [["Fe", "2a", 0, 0, 0], ["Ni", "2b", 0.5, 0, 0.162], ["Ni", "2b", 0.5, 0, 0.6626], ["Ni", "4c", 0.2522, 0, 0.3309], ["Ni", "4c", 0.2525, 0, 0.8321], ["Ni", "4d", 0, 0.2479, 0.7508], ["Ni", "4e", 0.5, 0.2488, 0.4121], ["Ni", "8f", 0.2509, 0.2491, 0.0809], ["Ge", "2a", 0, 0, 0.4994]], "relaxed_in": "r²SCAN", "starting_structure": "a calculated one from the Alexandria database"}, "ground_state": {"method": "r²SCAN", "program": "dft", "energy_above_hull_meV_per_atom": 66}, "notes_on_the_results": {"notes": ["By their coarse meshes of k-points, the list's energies can be several meV off.", "The polarisation is averaged over about 0.1 eV, and is negative since it favours the minority spin.", "This is the lowest state found from nine collinear starts. The list's distances and energies, per Fe or Ni atom, are from rougher runs with fewer k-points, on the structure relaxed from parallel spins. With the two compared states relaxed and with the full k-points, the best other state of short period (spins opposed in none of the pairs at 4.94 Å and all at 8.10 Å) lies 23 meV per Fe or Ni atom higher. An order that turns over less often, as with two layers up and two down, or unevenly, as with one spin in four, lies closer to parallel spins, at +11.4 meV per Fe or Ni atom with the full k-points, but isn't counted as the best other state. The list leaves out further states, from +44 up."]}}